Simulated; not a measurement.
{"formula": "NbVO4", "space_group": "C2/m", "property": "phonon spectrum", "method": {"name": "harmonic phonons by finite displacements in r²SCAN+U", "program": "The DFT code for the forces and phonopy 4.13 for the interpolation, with our own scripts for the force constants and sums", "known_error": "In our tests of r²SCAN on magnetic insulators, mostly with a U, the highest optical frequency at Γ, without any longitudinal shift, was typically 1% from the measured one and at worst 35% (17 crystals), and the entropy, which lacks the spins' part, up to 22% too low (4)."}, "notes": ["The force constants are from frozen waves at 8 distinct wavevectors, on a superlattice that is at least 7 Å across.", "Its magnetic state has less symmetry than its space group, as has any distortion that comes with it, which can split modes, and where it makes two kinds of one named point, the softer is listed.", "The LO–TO splitting is from Born charges and ε∞ found by perturbation theory with PBEsol+U, on the crystal as relaxed in PBEsol+U, with a U of 2.4 eV on V, so the longitudinal modes and the highest frequency are less sure than the rest.", "The optical frequencies at Γ are without the shift of the longitudinal modes.", "The sums over the modes are given whether or not the crystal survives to each temperature, and leave out anharmonicity, thermal expansion and the spins' part.", "An instability between the calculated wavevectors could be missed, as could a weak one to a uniform strain.", "The Debye temperature is that of a Debye spectrum with the same mean frequency, and can lie far from the usual one, which rests on the sound waves.", "Wavevectors q are in the reciprocal axes of the conventional cell.", "The remaining notes are on the crystal's structure and ground state.", "In our tests on oxides, the gap in r²SCAN with a U missed measured ones by 0.5 eV on average, and was about as often too wide as too narrow.", "r²SCAN+U can choose the wrong magnetic order, or give one to a crystal that really has none."], "caution": "Some of these results are doubtful; see the notes after them.", "structure": {"cell": {"a": 12.576, "b": 3.825, "c": 6.707, "beta": 107.75}, "sites": [["Nb", "4i", 0.1028, 0, 0.229], ["V", "4i", 0.1998, 0, 0.812], ["O", "4i", 0.0537, 0, 0.8631], ["O", "4i", 0.1398, 0, 0.5104], ["O", "4i", 0.2559, 0, 0.1423], ["O", "4i", 0.3646, 0, 0.7974]], "relaxed_in": "r²SCAN+U (U = 1 eV on V)", "starting_structure": "a calculated one from the Alexandria database"}, "values": {"has_imaginary_modes": false, "highest_frequency_cm-1": 944, "optical_frequencies_at_gamma_cm-1": [105, 148, 158, 169, 196, 201, 234, 251, 254, 258, 264, 272, 278, 307, 313, 351, 360, 370, 396, 399, 426, 439, 448, 464, 473, 479, 503, 614, 634, 685, 751, 845, 856], "highest_longitudinal_frequency_at_gamma_cm-1": 935, "frequencies_at_zone_boundary_cm-1": {"q = (0, 0, 1/2)": [56, 63, 99, 126, 150, 167, 169, 179, 209, 219, 236, 250, 257, 274, 276, 285, 312, 321, 339, 364, 382, 404, 422, 424, 451, 467, 467, 474, 503, 508, 614, 633, 691, 760, 859, 944], "q = (1, 0, 0)": [66, 91, 99, 120, 163, 174, 185, 217, 231, 235, 241, 254, 258, 261, 265, 270, 275, 289, 306, 345, 362, 408, 418, 446, 453, 470, 471, 497, 504, 560, 613, 634, 677, 818, 870, 880], "q = (1, 0, 1/2)": [88, 91, 127, 132, 160, 163, 166, 209, 212, 223, 229, 246, 254, 266, 274, 284, 302, 310, 323, 326, 376, 412, 421, 442, 453, 456, 473, 504, 510, 537, 613, 629, 636, 795, 866, 920], "q = (1/2, 1/2, 0)": [111, 126, 147, 153, 156, 188, 199, 208, 221, 246, 287, 289, 292, 317, 318, 335, 357, 369, 372, 376, 383, 394, 398, 402, 404, 428, 430, 443, 617, 631, 632, 674, 761, 791, 877, 887], "q = (1/2, 1/2, 1/2)": [129, 136, 152, 158, 174, 175, 182, 216, 226, 265, 274, 276, 300, 307, 329, 342, 355, 360, 374, 375, 380, 387, 400, 410, 420, 422, 432, 442, 625, 625, 629, 643, 749, 794, 894, 901]}, "dispersion_cm-1": {"(ζ, 0, 0)": {"ζ = 0": [0, 0, 0, 105, 148, 158, 169, 196, 201, 235, 251, 254, 258, 266, 272, 278, 310, 317, 351, 368, 370, 399, 406, 426, 448, 464, 473, 479, 503, 543, 614, 634, 685, 845, 855, 861], "ζ = 1/2*": [42, 51, 101, 103, 146, 166, 188, 197, 207, 241, 246, 254, 258, 265, 270, 272, 289, 311, 326, 356, 367, 403, 415, 436, 457, 465, 472, 483, 503, 553, 614, 634, 681, 827, 864, 873], "ζ = 1": [66, 91, 99, 120, 163, 174, 185, 217, 231, 235, 241, 254, 258, 261, 265, 270, 275, 289, 306, 345, 362, 408, 418, 446, 453, 470, 471, 497, 504, 560, 613, 634, 677, 818, 870, 880]}, "(0, ζ, 0)": {"ζ = 0": [0, 0, 0, 105, 148, 158, 181, 196, 201, 234, 251, 258, 258, 264, 278, 302, 307, 313, 351, 360, 370, 396, 399, 426, 439, 448, 464, 479, 503, 595, 634, 685, 751, 804, 845, 856], "ζ = 1/2*": [119, 133, 144, 152, 154, 181, 192, 215, 225, 246, 280, 289, 291, 319, 323, 336, 361, 364, 374, 376, 378, 391, 396, 404, 407, 426, 428, 448, 616, 631, 633, 676, 761, 791, 876, 888], "ζ = 1": [66, 91, 99, 120, 163, 174, 185, 217, 231, 235, 241, 254, 258, 261, 265, 270, 275, 289, 306, 345, 362, 408, 418, 446, 453, 470, 471, 497, 504, 560, 613, 634, 677, 818, 870, 880]}, "(0, 0, ζ)": {"ζ = 0": [0, 0, 0, 105, 148, 158, 169, 196, 201, 237, 251, 254, 258, 272, 278, 281, 309, 332, 351, 360, 370, 399, 425, 426, 448, 464, 471, 473, 503, 529, 614, 634, 685, 769, 845, 935], "ζ = 1/4*": [38, 40, 102, 105, 138, 158, 168, 180, 205, 231, 244, 254, 268, 271, 275, 289, 301, 330, 339, 362, 380, 399, 422, 429, 450, 457, 474, 480, 503, 516, 614, 633, 688, 764, 852, 940], "ζ = 1/2": [56, 63, 99, 126, 150, 167, 169, 179, 209, 219, 236, 250, 257, 274, 276, 285, 312, 321, 339, 364, 382, 404, 422, 424, 451, 467, 467, 474, 503, 508, 614, 633, 691, 760, 859, 944]}}, "density_of_states": {"bin_width_cm-1": 50, "percent_of_modes": [0, 2, 7, 10, 8, 12, 10, 11, 13, 4, 1, 2, 6, 3, 1, 2, 1, 4, 2]}, "mean_frequency_cm-1": 385, "mean_frequency_by_element_cm-1": {"Nb": 267, "V": 294, "O": 437}, "debye_temperature_of_the_mean_frequency_K": 738, "widest_gap_cm-1": 0, "zero_point_energy_meV_per_atom": 71.6, "vibrational_free_energy_meV_per_atom": {"50 K": 71, "100 K": 71, "200 K": 63, "298 K": 49, "600 K": -29, "1000 K": -188}, "vibrational_entropy_J_per_K_mol_atoms": {"50 K": 0.6, "100 K": 3.3, "200 K": 10.5, "298 K": 17.2, "600 K": 31.9, "1000 K": 43.9}, "isochoric_heat_capacity_J_per_K_mol_atoms": {"50 K": 1.7, "100 K": 6.6, "200 K": 14.5, "298 K": 18.6, "600 K": 22.9, "1000 K": 24.2}, "isochoric_specific_heat_at_298_K_J_per_g_K": 0.536, "mean_on_site_force_constant_N_per_m": {"Nb": 548, "V": 299, "O": 224}, "rms_displacement_along_one_axis_at_298_K_Å": null, "rms_displacement_along_one_axis_at_0_K_Å": null, "rms_displacement_by_axis_at_298_K_Å": null}, "ground_state": {"method": "r²SCAN+U", "program": "dft", "energy_above_hull_meV_per_atom": 0, "magnetic_order": "antiferromagnetic"}, "notes_on_the_results": {"notes": ["No mode is imaginary at the wavevectors that were calculated. Between them the interpolation dips to 8i cm⁻¹ in a few modes, which is probably its own error.", "The zone's boundary is listed only where a wave doubles the cell. The softest mode there has 56% of its kinetic energy on Nb, 24% on O and 19% on V, and moves the atoms mostly along b.", "The spectrum has no gap wider than 6 cm⁻¹.", "The displacements are unsettled and may be far off, and the sums at 50 to 200 K are less sure than the rest, since they rest on the longest waves, which the interpolation makes too soft.", "The forces are those of its calculated antiferromagnetic order at 0 K.", "The dispersion's lines are in the reciprocal axes of the conventional cell, and run from Γ up to the wave that doubles the primitive cell. A point with * is interpolated, which is least sure for the lowest branches, and can make a real mode imaginary. At ζ = 0 the longitudinal modes have their shift for that direction. On a superlattice under 10 Å across, a low mode with * can be off by half or more, as one was in our test of HfVGe. The moments make some equivalent directions unlike. Each line is only one of those, and its indices don't say which. Here the interpolation may well make the lowest modes too soft."]}, "run_times": {"this_property": ["r²SCAN+U single point, 163 runs (spin-polarised): from 31 s (24 atoms, 96 k-points) to 2.5 min (48 atoms, 48 k-points) on 16 vCPUs (AMD EPYC), summing to 4.5 h.", "PBEsol+U single point, 3 runs (24 atoms, spin-polarised): from 8 s (36 k-points) to 26 s (144 k-points) on 16 vCPUs (AMD EPYC), summing to 42 s.", "PBEsol+U single point, 2 runs (24 atoms, 18 k-points, spin-polarised, light settings): 12 to 13 s each on 4 vCPUs (AMD EPYC).", "PBEsol+U search for the lowest filling of the orbitals, 2 runs (24 atoms, 12 k-points, spin-polarised, light settings): 8 to 75 s each on 4 vCPUs (AMD EPYC).", "PBEsol+U relaxation (24 atoms, 36 k-points, spin-polarised, 6 steps): 14 s on 16 vCPUs (AMD EPYC).", "PBEsol+U single point with band energies, 3 runs (24 atoms, 144 k-points, spin-polarised): from 23 s (bands at 33 k-points) to 33 s (bands at 102 k-points) on 16 vCPUs (AMD EPYC), summing to 80 s.", "PBEsol+U DFPT permittivity and Born charges with their ground state (24 atoms, 80 k-points, further k-points of its own for the field's response, spin-polarised): 2.2 min on 16 vCPUs (AMD EPYC).", "phonopy, phonon spectrum and thermal properties from given force constants (12 atoms): 7 s on 4 vCPUs (AMD EPYC).", "phonopy, phonon density of states from given force constants (12 atoms): 4 s on 4 vCPUs (AMD EPYC).", "phonopy, phonon dispersion from given force constants (12 atoms): 1 s on 4 vCPUs (AMD EPYC).", "Together these used 73 vCPU-hours."]}}